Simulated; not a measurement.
{"formula": "Mg5SeS4", "space_group": "I4/mmm", "property": "point defect", "of": {"defect": "Li on Mg's site", "site": ["Mg", "2a", 0, 0, 0]}, "method": {"name": "HSE06 supercell at one k-point, with the atoms held where r²SCAN left them after a search in PBEsol, and corrected for its size", "program": "VASP 6.6.1, with our DFT code for the band gap and the permittivities, and pydefect 0.10.1 for the correction", "known_error": "Only two deep acceptors' levels were checked, which were 0.06 and 0.13 eV deeper than measured; it binds localised holes less deeply than our study in r²SCAN, by up to 2 eV in the widest gaps."}, "notes": ["This Li has no valence electron left to give once the defect's charge is −1, so at +1 the further holes are on the host's atoms. Only the nearest neighbours are listed, so longer bonds may be left out.", "The remaining notes are on the crystal's structure and ground state.", "The gap in r²SCAN is typically 20 to 30% too narrow, by our tests."], "caution": "Some of these results are doubtful; see the notes after them.", "structure": {"cell": {"a": 3.722, "c": 26.274}, "sites": [["Mg", "2a", 0, 0, 0], ["Mg", "4e", 0, 0, 0.2003], ["Mg", "4e", 0, 0, 0.3964], ["Se", "2b", 0, 0, 0.5], ["S", "4e", 0, 0, 0.1018], ["S", "4e", 0, 0, 0.2989]], "relaxed_in": "r²SCAN", "starting_structure": "a calculated one from the Alexandria database"}, "values": {"host_band_gap_eV": 3.51, "stable_charges": null, "transition_levels": [{"charges": "+1/0", "above_valence_band_eV": null, "below_conduction_band_eV": null}, {"charges": "0/-1", "above_valence_band_eV": null, "below_conduction_band_eV": null}]}, "ground_state": {"method": "r²SCAN", "program": "our DFT code", "energy_above_hull_meV_per_atom": 13, "magnetic_order": "none"}, "notes_on_the_results": {"notes": ["Charges from +3 to −1 were calculated, in a supercell of 90 atoms whose images lie 11.2 Å apart. There, at one mean-value k-point, away from Γ, VASP relaxed 16 defect structures with PBEsol, and then, with r²SCAN, the best at each charge that the defect held. A relaxation stops, often at its first step in the second functional, once it is predicted to gain under 4 meV more in the first or 8 meV in the second, and that gain is counted. One that runs out of steps may have up to 50 meV left. The size correction (after Kumagai and Oba) uses a static permittivity of 15.5 to 15.9 by axis. Of three sites it is on the one that is lowest at a charge of −1, by 0.12 and 0.13 eV in PBEsol. Its other charges were started only there, and on another site its levels may differ.", "VASP then ran HSE06 on three of the defect's structures and on the perfect cell, with the atoms held. Those are the states that were stable in r²SCAN or might become so, and the hybrid hasn't tested any other charge. The valence-band top is the perfect cell's highest level, moved by r²SCAN's step from its k-point to the true top, and the gap of 3.5 eV is HSE06's by our DFT code.", "As the Fermi level rises through the gap, the defect's charge seems to go from +1 to 0, then −1. (+1/0) isn't settled: at a charge of 0, the study in r²SCAN, with self-interaction taken out, traps its hole, and the hybrid binds it less than that study does, and by under 0.6 eV if at all, on a structure from that study. The charge of +1 may not be stable at all, since the state at a charge of 0 may lie lower. (0/−1) isn't settled: at a charge of 0, the study in r²SCAN, with self-interaction taken out, traps its hole, and the hybrid binds it less than that study does, and by under 0.6 eV if at all, on a structure from that study. Whatever that state's energy, the charges +1 and −1 cross 0.12 eV above the valence-band top and 3.40 eV below the conduction-band bottom, so the acceptor level is at least that deep.", "Counting from the valence-band top, the study from r²SCAN's energies, in the same gap, has (0/−1) at 0.53 eV. That study's energy at a charge of 0 isn't plain r²SCAN's, whose self-interaction tends to spread a carrier. The trapped hole's energy is taken from its orbital, as calculated in the same structure without that carrier.", "At a charge of −1, it has 4 Se at 2.63 Å and 2 S at 2.73 to 2.76 Å, where Mg had 4 Se at 2.63 Å and 2 S at 2.68 Å. At a charge of +1, it has 2 S at 2.58 to 2.97 Å and 4 Se at 2.63 to 2.68 Å, where Mg had 4 Se at 2.63 Å and 2 S at 2.68 Å, and 2 S atoms have moved 0.7 to 0.8 Å off their sites, and two S have formed a bond of 2.17 Å.", "With self-interaction taken out, the study in r²SCAN traps a hole 0.53 eV from the valence-band top, at a charge of 0. Methods can differ by half an eV or more on such a carrier, even on one structure.", "These further numbers aren't settled. A state at a charge of 0 isn't counted, since a carrier is bound less than in r²SCAN with its self-interaction taken out. If it is counted, then by HSE06's own states, at +1, 0 and −1, (+1/0) lies 0.06 eV above the valence-band top, and (0/−1) lies 0.18 eV above the valence-band top. The energy of so spread a hole depends on the cell. At its one k-point, the perfect crystal's highest filled level lies 0.07 eV below the valence-band top, and the hole gains up to 0.08 eV by exchange with itself.", "No starting structure put a second hole into the first one's distortion, so a state with two may lie lower than any here, which would deepen its level or add one.", "HSE06 often makes so wide a gap too narrow, by a few tenths of an eV or, in the widest, by over 2 eV, so levels may lie further from one edge or both than is given, and one just inside the true gap may be missed."]}, "run_times": {"this_property": ["Our DFT code, r²SCAN single point (10 atoms, 49 k-points): 6 s on 4 vCPUs (AMD EPYC).", "Our DFT code, HSE06 single point with band energies (10 atoms, 25 k-points, bands at 4 k-points): 22 s on 16 vCPUs (AMD EPYC).", "Our DFT code, r²SCAN single point with band energies (10 atoms, 144 k-points, bands at 4 k-points): 6 s on 4 vCPUs (AMD EPYC).", "Our DFT code, r²SCAN DFPT Γ-point phonons, permittivity and Born charges with their ground state (10 atoms, 49 k-points, further k-points of its own for the field's response): 23 s on 16 vCPUs (Intel Xeon).", "pydefect, finite-size charge corrections, 24 runs: 2 to 4 s each on 4 vCPUs (AMD EPYC), summing to 68 s.", "Its runs, timed or not, include those on the perfect crystal, and the semilocal search for the defect's structures."]}}